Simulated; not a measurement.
{"formula": "VCo2Rh", "space_group": "P4/mmm", "property": "magnetocrystalline anisotropy and orbital moments", "method": {"name": "r²SCAN with spin–orbit coupling, in the projected form, by second variation, summed by tetrahedra, without the spins' canting", "program": "dft", "known_error": "On 20 ferromagnetic metals in our tests, given their measured structures and orders, it had the measured easy direction for 16 and the anisotropy constant within a factor of two for 10, but another order can reverse its sign. r²SCAN has no unique form for spins that can tilt. On 60 random magnets with small cells, in the DFT code but with smearing, older PAW data and coarser k-meshes, the spin–orbit part in its multicollinear form, which we trust less, differed from the projected form's by a median of 21%, and had the other sign for 6."}, "notes": ["In the calculated order, spins are parallel out to 2.53 Å, and opposed in all of the Co–V pairs at 2.60 Å and in none of the Co–Co pairs at 3.58 Å. The real crystal's pattern can be another.", "The anisotropy field is 2K/M, the magnetic hardness is √(K/μ₀M²), and the bound on the energy product is for a coercivity as large as that field.", "The anisotropy is for 0 K, and includes the dipolar energy. We haven't tested the orbital moments against measurements.", "The remaining notes are on the crystal's structure and ground state.", "r²SCAN puts the magnetic metals Cr, Fe and Co too low in energy beside many of their compounds, so one that has been made can seem unstable, most of all where that element is among its competing phases.", "r²SCAN can give a metal moments that are too large, or that the real one lacks, and can choose the wrong order."], "structure": {"cell": {"a": 3.582, "c": 3.757}, "sites": [["V", "1a", 0, 0, 0], ["Co", "2e", 0, 0.5, 0.5], ["Rh", "1c", 0.5, 0.5, 0]], "relaxed_in": "r²SCAN", "starting_structure": "a calculated one from the Alexandria database"}, "values": {"anisotropy_constant_MJ_per_m3": 0.27, "anisotropy_energy_meV_per_magnetic_atom": 0.027, "easy_axis": "c", "direction_is_clear_of_the_k_point_error": true, "anisotropy_field_T": 1.5, "magnetic_hardness_parameter": 1.32, "bound_on_the_energy_product_kJ_per_m3": 39, "spin_magnetisation_T": 0.44, "orbital_moments_μB": {"spins along c": {"V": -0.015, "Co": 0.073, "Rh": 0.017}, "spins along a": {"V": -0.018, "Co": 0.066, "Rh": 0.01}}}, "ground_state": {"method": "r²SCAN", "program": "dft", "energy_above_hull_meV_per_atom": 43, "magnetic_order": "ferrimagnetic"}, "notes_on_the_results": {"notes": ["Spin–orbit coupling is added to the collinear state by second variation. In r²SCAN the spin moments within atomic spheres are V −1.22, Co 1.64, Rh 0.18 μB. The magnetic atoms are taken to be those of V and Co.", "The easy axis is c. Spins at right angles to it, along a, cost 0.0272 meV per magnetic atom more, so K = 0.272 MJ/m³, to within about 0.060 from the k-points and how they are summed.", "In meV per magnetic atom, the energy along a less that along c is made of +0.051 from spin–orbit coupling in second variation with smearing, +0.000 from removing the smearing and −0.023 from the dipolar fields between the atoms (without a sample's shape). Half the change in each element's spin–orbit energy is V +0.012, Co +0.053, Rh −0.014. That splits what two elements cause together equally between them, and would add up to the first part if second order were exact.", "Orbital moments are means over a site's atoms, projected on orthogonalised (Löwdin) atomic orbitals, in second variation, and positive where parallel to the atom's spin.", "The dipolar part is summed over the spin density of the run without spin–orbit coupling. It leaves out each atom's field on itself, taking an atom to be all the points that lie nearest to it.", "In its projected form, r²SCAN sees the spin density only along the direction that is being tested, so a tilt of the spins away from that direction has no exchange field. Symmetry lets the spins cant when they lie along some of these directions. The projected form leaves out the energy of that canting, which can exceed the whole anisotropy, and reverse its sign.", "The finest k-mesh has 6,912 points. The directions' energies are summed on it by tetrahedra, which have no smearing but converge more slowly with the k-mesh. The density, the spin and orbital moments and the elements' shares have a Gaussian smearing of 0.1 eV. The PAW data and the cutoff, of 561 eV, are the defaults of the DFT code."]}, "run_times": {"this_property": ["r²SCAN single point (4 atoms, 864 k-points, spin-polarised): 21 s on 4 vCPUs (Intel Xeon).", "NumPy and SciPy, dipolar sum over the spin density: 2 s on 4 vCPUs (Intel Xeon).", "r²SCAN single point with force-theorem magnetic anisotropy, continued from the converged state (4 atoms, 864 k-points, 6,912-point k-mesh for the non-self-consistent bands, spin-polarised): 2.5 min on 4 vCPUs (Intel Xeon).", "Together these used 12 vCPU-minutes."]}}